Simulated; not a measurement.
{"formula": "Gd1.5Y0.5Ti2O7", "space_group": "Fd-3m", "property": "random alloy", "of": {"alloy": "(Gd1-xYx)2Ti2O7", "x": 0.25}, "method": {"name": "r²SCAN on a special quasirandom cell of 88 atoms, at 0 K and without the entropy of mixing; the gap is HSE06's without spin–orbit coupling, from that cell's highest filled level to its lowest empty one", "program": "The DFT code, and icet 4.0 for the arrangement", "known_error": "In our tests on 35 oxides of early transition metals to which it gave over 4 eV, HSE06's gap was always wider than the measured one, mostly an edge of absorption, by 1.0 eV on average."}, "notes": ["The gap is that of one small arrangement, whose outermost levels may lie on a few atoms, so it can differ in a larger cell.", "In our tests two codes' mixing energies differed by up to 1.3 meV per atom, which here would be 0.04 eV in the interaction parameter.", "r²SCAN can choose the wrong magnetic order for an end member, or give one to a crystal that really has none.", "The cell holds only 4 Y atoms, so it is a rough stand-in for a random alloy.", "The distances are means over each shared site's 8 nearest atoms."], "caution": "Some of these results are doubtful; see the notes after them.", "values": {"band_gap_eV": 4.45, "mixing_energy_meV_per_atom": 0.1, "interaction_parameter_eV_per_shared_site": 0.002, "formation_energy_eV_per_atom": -3.604, "net_spin_moment_μB_per_atom": 0.0, "mean_sizes_of_spin_moments_in_atomic_spheres_μB": {"Gd": 6.82}, "density_g_per_cm3": 6.18, "volume_Å3_per_atom": 11.91, "volume_above_vegards_law_percent": 0.0, "mean_nearest_neighbour_distances_Å": {"Gd–O": 2.43, "Y–O": 2.41}}, "structure": {"origin_choice": 2, "cell": {"a": 10.158}, "sites": [[{"Gd": 0.75, "Y": 0.25}, "16c", 0, 0, 0], ["Ti", "16d", 0.5, 0.5, 0.5], ["O", "8a", 0.125, 0.125, 0.125], ["O", "48f", 0.4219, 0.125, 0.125]], "relaxed_in": "r²SCAN", "starting_structure": "one between the relaxed Gd2Ti2O7 and Y2Ti2O7, both begun in the structure of Gd2Ti2O7, which is a calculated one from the Materials Project"}, "ground_state": {"method": "r²SCAN", "program": "dft", "energy_above_hull_meV_per_atom": 2}, "notes_on_the_results": {"notes": ["By a learned potential, Gd2Ti2O7 would distort in this structure and gain 2 meV per atom. Its energy and volume leave that out, while the alloy's cell was free to distort, so the mixing energy may be too low, and the departure from Vegard's law may be the distortion's.", "The cell's spins were started in the antiferromagnetic order that was found for Gd2Ti2O7. No other start was tried, so a lower state may exist, and a real alloy's spins may be disordered. The mixing energy is taken from each end member's own lowest state, which for Y2Ti2O7 has no moments.", "The structure is the supercell's average, in Gd2Ti2O7's symmetry, and the atoms lie up to 0.06 Å from its sites. A learned potential took the relaxation's first steps, and DFT finished it.", "The formation energy is relative to ferromagnetic hcp Gd, hcp Y (ferromagnetic in r²SCAN, unlike the real metal; the moments lower that metal by about 40 meV per Y atom), ω-Ti (lower in r²SCAN than its usual form) and O₂ molecules.", "The Y₂Ti₂O₇ on the hull lies 9 meV per atom below a measured form, which is in space group Fd-3m (COD 4030878)."]}, "run_times": {"this_property": ["r²SCAN single point, 4 runs (22 atoms, 4×4×4 k-mesh, spin-polarised): from 10 s to 14 s (both of those: light settings) on 4 vCPUs (AMD EPYC), summing to 47 s.", "r²SCAN single point, 5 runs (spin-polarised): from 10 s (22 atoms, 6×6×6 k-mesh) to 22 s (44 atoms, 32 k-points, light settings) on 16 vCPUs (AMD EPYC), summing to 80 s.", "r²SCAN relaxation (22 atoms, 4×4×4 k-mesh, spin-polarised, 5 steps): 10 s on 16 vCPUs (AMD EPYC).", "r²SCAN single point with band energies, 2 runs (22 atoms, 6×6×6 k-mesh, spin-polarised): 20 s (bands at 8 k-points) and 26 s (bands at 51 k-points) on 16 vCPUs (AMD EPYC).", "The learned potential PET-MAD, first guess at the structure, which DFT may not use (22 atoms): 15 s on 4 vCPUs (Intel Xeon).", "r²SCAN single point, 2 runs (22 atoms): 10 s (4×4×4 k-mesh, spin-polarised) and 12 s (6×6×6 k-mesh) on 4 vCPUs (AMD EPYC).", "r²SCAN single point (88 atoms, 45 k-points, spin-polarised): 4.7 min on 16 vCPUs (AMD EPYC).", "r²SCAN relaxation (22 atoms, 4×4×4 k-mesh, 5 steps): 13 s on 4 vCPUs (AMD EPYC).", "r²SCAN relaxation (88 atoms, 12 k-points, spin-polarised, 6 steps): 3.6 min on 16 vCPUs (AMD EPYC).", "r²SCAN single point with band energies, 2 runs (22 atoms, 4×4×4 k-mesh): 8 s (bands at 5 k-points) and 10 s (bands at 20 k-points) on 4 vCPUs (AMD EPYC).", "r²SCAN single point with band energies, 2 runs (88 atoms, 45 k-points, spin-polarised): 5.0 min (bands at 7 k-points) and 6.8 min (bands at 36 k-points) on 16 vCPUs (AMD EPYC).", "The learned potential PET-OMat, relaxations of the shaken end members, with the choice of their supercell (88 atoms): 84 s on 4 vCPUs (Intel Xeon).", "icet and the learned potential PET-OMat, search for a special quasirandom structure, and its relaxation to start DFT from (88 atoms): 1.9 min on 4 vCPUs (AMD EPYC).", "HSE06 single point with band energies (88 atoms, 8 k-points, bands at 1 k-point, spin-polarised): 3.9 min on 32 vCPUs (AMD EPYC).", "Together these used 8.4 vCPU-hours.", "Its runs, timed or not, include those on its pure end members."]}}